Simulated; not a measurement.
{"formula": "C2H8N4O6Zn", "space_group": "P-1", "property": "Bader charges", "method": {"name": "r²SCAN+rVV10, with Bader's analysis of the density", "program": "our DFT code", "known_error": "In our tests on over 100 crystals, our DFT code's and VASP's mean charges of an element differed by 0.01 e in the median, and by about 0.3 e at most, in perchlorates, where our DFT code's match a calculation with all the electrons."}, "notes": ["Sites are numbered by element in the order of the structure's list, and are given only where an element's atoms differ by 0.05 e or more.", "A Bader charge is not an oxidation state: in a salt it's usually smaller, and in an alloy it also counts how the atoms share the space.", "Our own script averages the atoms' charges, and gives any maximum of the density on a bond between two like atoms of a non-metal or metalloid to those atoms.", "The remaining notes are on the crystal's structure and ground state.", "In a crystal of molecules, the gap in r²SCAN+rVV10 was typically 35 to 45% narrower than by G₀W₀ in our tests."], "structure": {"cell": {"a": 7.065, "b": 7.38, "c": 8.748, "alpha": 96.11, "beta": 113.56, "gamma": 108.05}, "sites": [["Zn", "2i", 0.2434, 0.3029, 0.2698], ["C", "2i", 0.3399, 0.5443, 0.7582], ["C", "2i", 0.4976, 0.6909, 0.9276], ["O", "2i", 0.0931, 0.8621, 0.8559], ["O", "2i", 0.1851, 0.5479, 0.2002], ["O", "2i", 0.2855, 0.0494, 0.328], ["O", "2i", 0.3031, 0.2328, 0.0494], ["O", "2i", 0.3451, 0.0015, 0.6465], ["O", "2i", 0.4281, 0.7316, 0.0331], ["N", "2i", 0.0674, 0.3213, 0.5416], ["N", "2i", 0.1296, 0.4176, 0.7016], ["N", "2i", 0.2344, 0.3882, 0.5036], ["N", "2i", 0.4071, 0.5276, 0.6371], ["H", "2i", 0.0742, 0.5892, 0.2183], ["H", "2i", 0.1524, 1.0027, 0.9179], ["H", "2i", 0.1969, 0.8068, 0.9248], ["H", "2i", 0.2307, 0.61, 0.1217], ["H", "2i", 0.2021, 0.8918, 0.6112], ["H", "2i", 0.2994, 0.0448, 0.4437], ["H", "2i", 0.3862, 0.0902, 0.7559], ["H", "2i", 0.4228, 0.038, 0.3317]], "relaxed_in": "r²SCAN+rVV10", "starting_structure": "a measured one from the Crystallography Open Database"}, "values": {"mean_charges_e": {"Zn": 1.42, "C": 1.41, "O": -1.26, "N": -0.44, "H": 0.64}, "charges_of_unlike_sites_e": {"C1": 1.04, "C2": 1.78, "N1": -0.13, "N2": -0.7, "N3": -0.19, "N4": -0.76}, "mean_basin_volumes_Å3": {"Zn": 8.9, "C": 5.8, "O": 17.6, "N": 12.4, "H": 1.8}}, "ground_state": {"method": "r²SCAN+rVV10", "program": "our DFT code", "energy_above_hull_meV_per_atom": 139, "magnetic_order": "none"}, "notes_on_the_results": {"notes": ["The remaining notes are on the crystal's structure and ground state.", "Its volume ends 6% smaller than in the measured structure from which it began. The calculation leaves out thermal and zero-point expansion."]}, "run_times": {"this_property": ["Our DFT code, r²SCAN+rVV10 single point with Bader charges (42 atoms, 100 k-points): 23 s on 16 vCPUs (AMD EPYC)."]}}